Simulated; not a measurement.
{"formula": "Y6AgAl5", "space_group": "Cmmm", "property": "relaxed structure and formation energy", "method": {"name": "r²SCAN", "program": "dft", "known_error": "On alloys and other crystals with few anions or none in our tests, it missed measured formation enthalpies by 0.05 eV per atom and volumes by 1.5% on average. Its competing phases and elements may have used any of our builds. Put on one zero, their energies agreed within 0.13 meV per atom in nine of ten, but about one magnetic run in fifty ended in another state."}, "notes": ["A learned potential took the relaxation's first steps, and DFT finished it. No distortion of lower symmetry was looked for, except any that an order of spins or orbitals brings, so the crystal may be unstable against one.", "The hull is built from a list of measured and predicted phases of these elements, in the same method. Most of those were relaxed by a learned potential and then loosely by DFT, which in a few left the potential's cell as it was.", "In our tests the cohesive energies of 22 transition metals missed by 0.4 eV per atom on average, and a compound carries its elements' errors in proportion.", "The states at the Fermi level are averaged over about 0.1 eV.", "A label such as Y1 counts that element's sites, in the structure's order.", "The formation energy is relative to hcp Y (ferromagnetic in r²SCAN, unlike the real metal; the moments lower that metal by about 40 meV per Y atom), fcc Ag and fcc Al.", "Our list of phases has no other structure of this formula, so none was compared."], "structure": {"cell": {"a": 5.111, "b": 15.338, "c": 7.238}, "sites": [["Y", "4k", 0, 0, 0.2498], ["Y", "8n", 0, 0.3337, 0.2496], ["Ag", "2b", 0.5, 0, 0], ["Al", "2c", 0.5, 0, 0.5], ["Al", "4i", 0, 0.1647, 0], ["Al", "4j", 0, 0.1669, 0.5]], "relaxed_in": "r²SCAN", "before_relaxation": {"source": "a calculated one from the Alexandria database", "space_group": "Cmmm", "cell": {"a": 5.124, "b": 15.381, "c": 7.236}, "sites": [["Y", "4k", 0, 0, 0.2505], ["Y", "8n", 0, 0.3333, 0.2502], ["Ag", "2b", 0.5, 0, 0], ["Al", "2c", 0.5, 0, 0.5], ["Al", "4i", 0, 0.1646, 0], ["Al", "4j", 0, 0.1666, 0.5]]}}, "values": {"formation_energy_eV_per_atom": -0.421, "energy_above_hull_meV_per_atom": 32, "cohesive_energy_eV_per_atom": 4.22, "band_gap_eV": 0.0, "states_at_fermi_level_per_eV_per_atom": 0.45, "unenhanced_sommerfeld_coefficient_mJ_per_K2_per_mol_of_atoms": 1.07, "density_g_per_cm3": 4.54, "volume_Å3_per_atom": 23.64, "magnetic_order": "none", "dimensions_of_bonding": 3, "is_polar": false, "nearest_neighbours_Å": {"Y–Al": 3.11, "Y–Ag": 3.13}, "neighbours": {"Y1": "6 Al (2 at 3.11, 2 at 3.13 and 2 at 3.14 Å), 2 Ag at 3.13 Å and 6 Y (4 at 3.61 and 2 at 3.62 Å)", "Y2": "1 Ag at 3.13 Å, 7 Al (5 at 3.13, 1 at 3.14 and 1 at 3.16 Å) and 6 Y (3 at 3.61, 2 at 3.62 and 1 at 3.63 Å)", "Ag": "8 Y at 3.13 Å", "Al1": "8 Y at 3.13 Å [cube]", "Al2": "8 Y (2 at 3.11, 4 at 3.13 and 2 at 3.16 Å)", "Al3": "8 Y (4 at 3.13 and 4 at 3.14 Å) [cube]"}, "shortest_distances_of_other_pairs_Å": {"Ag–Al": 3.59, "Al–Al": 3.61}, "lowest_mixture_of_other_formulas": [{"formula": "YAl", "space_group": "Pbcm", "share_of_atoms": 0.833, "formation_energy_eV_per_atom": -0.479, "structure_is_by_analogy": true}, {"formula": "YAg", "space_group": "Pm-3m", "share_of_atoms": 0.167, "formation_energy_eV_per_atom": -0.323, "structure_is_from": "the Materials Project"}], "energy_above_that_mixture_meV_per_atom": 32}, "notes_on_the_results": {"notes": ["The relaxed crystal is itself among the listed phases, one from Alexandria.", "No lower state came from starting with parallel or opposed spins."]}, "run_times": {"relaxation_and_ground_state": ["The learned potential PET-MAD, first guess at the structure, which DFT may not use (12 atoms): 8 s on 4 vCPUs (AMD EPYC).", "r²SCAN single point, 2 runs (12 atoms): 13 s (144 k-points, light settings) and 18 s (48 k-points, spin-polarised) on 4 vCPUs (AMD EPYC).", "r²SCAN single point, 9 runs: from 6 s to 18 s (both of those: 12 atoms, 144 k-points, spin-polarised, light settings) on 16 vCPUs (AMD EPYC), summing to 1.7 min.", "r²SCAN relaxation (12 atoms, 144 k-points, 4 steps): 10 s on 16 vCPUs (AMD EPYC).", "r²SCAN single point with band energies (12 atoms, 160 k-points, bands at 152 k-points): 15 s on 16 vCPUs (AMD EPYC).", "Together these used 36 vCPU-minutes."]}}